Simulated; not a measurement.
{"formula": "La5Pd2Al", "space_group": "I4/mcm", "property": "relaxed structure and formation energy", "method": {"name": "r²SCAN", "program": "dft", "known_error": "On alloys and other crystals with few anions or none in our tests, it missed measured formation enthalpies by 0.05 eV per atom and volumes by 1.5% on average. Its competing phases and elements may have used any of our builds. Put on one zero, their energies agreed within 0.13 meV per atom in nine of ten, but about one magnetic run in fifty ended in another state."}, "notes": ["A learned potential took the relaxation's first steps, and DFT finished it. No distortion of lower symmetry was looked for, except any that an order of spins or orbitals brings, so the crystal may be unstable against one.", "The hull is built from a list of measured and predicted phases of these elements, in the same method. Most of those were relaxed by a learned potential and then loosely by DFT, which in a few left the potential's cell as it was.", "In our tests the cohesive energies of 22 transition metals missed by 0.4 eV per atom on average, and a compound carries its elements' errors in proportion.", "The states at the Fermi level are averaged over about 0.1 eV.", "A label such as La1 counts that element's sites, in the structure's order.", "The formation energy is relative to double hcp La, fcc Pd (ferromagnetic in r²SCAN, unlike the real metal; the moments lower that metal by about 10 meV per Pd atom) and fcc Al.", "Our list of phases has no other structure of this formula, so none was compared."], "values": {"formation_energy_eV_per_atom": -0.521, "energy_above_hull_meV_per_atom": 34, "cohesive_energy_eV_per_atom": 4.45, "band_gap_eV": 0.0, "states_at_fermi_level_per_eV_per_atom": 0.62, "unenhanced_sommerfeld_coefficient_mJ_per_K2_per_mol_of_atoms": 1.46, "density_g_per_cm3": 6.68, "volume_Å3_per_atom": 29.02, "magnetic_order": "none", "dimensions_of_bonding": 3, "is_polar": false, "nearest_neighbours_Å": {"Pd–Pd": 3.01, "La–Pd": 3.12, "La–Al": 3.41}, "neighbours": {"La1": "4 Pd at 3.22 Å, 2 Al at 3.45 Å and 8 La at 3.66 Å", "La2": "3 Pd (2 at 3.12 and 1 at 3.13 Å), 2 Al at 3.41 Å and 7 La at 3.58 to 3.97 Å", "Pd": "1 Pd at 3.01 Å and 8 La (4 at 3.12, 2 at 3.13 and 2 at 3.22 Å)", "Al": "10 La (8 at 3.41 and 2 at 3.45 Å)"}, "lowest_mixture_of_other_formulas": [{"formula": "La7Pd3", "space_group": "P6_3mc", "share_of_atoms": 0.625, "formation_energy_eV_per_atom": -0.534, "structure_is_from": "the Materials Project"}, {"formula": "LaAl", "space_group": "Cmcm", "share_of_atoms": 0.25, "formation_energy_eV_per_atom": -0.466, "structure_is_from": "the Materials Project"}, {"formula": "LaPd", "space_group": "Cmcm", "share_of_atoms": 0.125, "formation_energy_eV_per_atom": -0.844, "structure_is_from": "the Materials Project"}], "energy_above_that_mixture_meV_per_atom": 34}, "structure": {"cell": {"a": 8.2, "c": 13.81}, "sites": [["La", "4c", 0, 0, 0], ["La", "16l", 0.1615, 0.6615, 0.1437], ["Pd", "8h", 0.3701, 0.8701, 0], ["Al", "4a", 0, 0, 0.25]], "relaxed_in": "r²SCAN", "before_relaxation": {"source": "a calculated one from the Alexandria database", "space_group": "I4/mcm", "cell": {"a": 8.203, "c": 13.759}, "sites": [["La", "4c", 0, 0, 0], ["La", "16l", 0.1621, 0.6621, 0.1446], ["Pd", "8h", 0.3706, 0.8706, 0], ["Al", "4a", 0, 0, 0.25]]}}, "notes_on_the_results": {"notes": ["The relaxed crystal is itself among the listed phases, one from Alexandria.", "No lower state came from starting with parallel or opposed spins."]}, "run_times": {"relaxation_and_ground_state": ["The learned potential PET-MAD, first guess at the structure, which DFT may not use (16 atoms): 12 s on 4 vCPUs (Intel Xeon).", "r²SCAN single point, 8 runs (16 atoms): from 14 s (75 k-points, light settings) to 89 s (75 k-points, spin-polarised, light settings) on 4 vCPUs (AMD EPYC), summing to 6.0 min.", "r²SCAN single point, 3 runs (16 atoms, 75 k-points, spin-polarised, light settings): 23 to 38 s each on 16 vCPUs (AMD EPYC), summing to 90 s.", "r²SCAN relaxation (16 atoms, 5×5×5 k-mesh, 5 steps): 17 s on 16 vCPUs (AMD EPYC).", "r²SCAN single point with band energies (16 atoms, 5×5×5 k-mesh, bands at 61 k-points): 25 s on 16 vCPUs (AMD EPYC).", "Together these used 60 vCPU-minutes."]}}